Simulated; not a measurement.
{"formula": "YNiNpO6", "space_group": "P-31c", "property": "Mössbauer parameters", "of": {"nucleus": "237Np"}, "method": {"name": "r²SCAN", "program": "dft", "known_error": "In our tests its isomer shifts missed 6 measured ones by 6 mm/s on average, of a range of 92."}, "notes": ["The parameters are for atoms at rest. They are calculated with harder PAW data than usual. Velocities are for the γ ray of 59.54 keV. They are calculated without the U, on the structure and in the magnetic order that r²SCAN+U gave. The coupling is eQVzz, for the ground level's tabulated quadrupole moment Q of +3886 mb (Stone, IAEA, INDC(NDS)-0833, 2021).", "The isomer shift is against NpAl₂, from the density at the nucleus by a straight line that is fitted to the measured shifts of 6 sites. So few sites, of which only one is in a metal, make the known error itself unsure. The one of Np(VI) was missed by 16 mm/s when it was left out of the fit. We haven't compared this nucleus's calculated couplings with measured ones.", "Spin–orbit coupling is left out, which can move the gradients at and beside Np. In our tests it moved some heavy elements' by next to nothing, and Bi's in Bi₂Se₃ by over half.", "The gradients are those of the magnetic state, whose order, uneven filling of the orbitals or slight distortion can give a site a gradient or an asymmetry that the structure's symmetry forbids.", "The remaining notes are on the crystal's structure and ground state.", "In our tests on oxides of divalent Mn or Ni, the gap in r²SCAN with a U was mostly too narrow, by up to 1.8 eV.", "With spin–orbit coupling a gap in r²SCAN+U is usually too narrow, so it needn't be nearer the real one than the gap without.", "r²SCAN+U can choose the wrong magnetic order, or give one to a crystal that really has none."], "caution": "The crystal's structure or ground state is in some doubt; see the notes after the results.", "values": {"sites": {"Np": {"isomer_shift_mm_per_s": -82, "quadrupole_coupling_mm_per_s": null}}}, "structure": {"cell": {"a": 5.243, "c": 9.915}, "sites": [["Y", "2b", 0, 0, 0], ["Ni", "2c", "1/3", "2/3", 0.25], ["Np", "2d", "2/3", "1/3", 0.25], ["O", "12i", 0.0075, 0.3534, 0.6373]], "relaxed_in": "r²SCAN+U (U = 2.4 eV on Ni and 1 eV on Np)", "starting_structure": "a calculated one from the Alexandria database"}, "ground_state": {"method": "r²SCAN+U", "program": "dft", "energy_above_hull_meV_per_atom": 67, "magnetic_order": "antiferromagnetic", "kind_of_order_is_decided_in_this_method": false}, "notes_on_the_results": {"notes": ["At Np the calculation gives a quadrupole coupling eQVzz of +19.12 mm/s, from Vzz = +9.77 along c and η = 0, with Vzz in 10²¹ V/m².", "No quadrupole coupling is given as a value, since the f shell may be partly filled, and this calculation can't be relied on for which of its orbitals are filled.", "No hyperfine field is given, since at Np it usually comes mostly from the 5f electrons' orbital moment, which needs spin–orbit coupling.", "The remaining notes are on the crystal's structure and ground state.", "The magnetic order is undecided, since the lowest states are too close to rank with confidence.", "The gap depends on the order: in r²SCAN+U and on the same k-points, another state, with a net moment of 2.0 μB per formula unit, has a gap that is 0.07 eV narrower."]}, "run_times": {"this_property": ["r²SCAN single point (18 atoms, 48 k-points, spin-polarised): 80 s on 4 vCPUs (Intel Xeon).", "r²SCAN single point (18 atoms, 196 k-points, spin-polarised): 20 s on 16 vCPUs (AMD EPYC).", "r²SCAN single point with electric field gradients (18 atoms, 196 k-points, spin-polarised, 800 eV cutoff): 46 s on 16 vCPUs (AMD EPYC).", "Together these used 23 vCPU-minutes."]}}